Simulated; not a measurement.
{"formula": "InSn4", "space_group": "Immm", "property": "relaxed structure and formation energy", "method": {"name": "r²SCAN", "program": "dft", "known_error": "On alloys and other crystals with few anions or none in our tests, it missed measured formation enthalpies by 0.05 eV per atom and volumes by 1.5% on average. Its competing phases and elements may have used any of our builds. Put on one zero, their energies agreed within 0.13 meV per atom in nine of ten, but about one magnetic run in fifty ended in another state."}, "notes": ["A learned potential took the relaxation's first steps, and DFT finished it. No distortion of lower symmetry was looked for, except any that an order of spins or orbitals brings, so the crystal may be unstable against one.", "The values with spin–orbit coupling rest on a further run, with no atom moved. All the others leave it out.", "The hull is built from a list of measured and predicted phases of these elements, in the same method. Most of those were relaxed by a learned potential and then loosely by DFT, which in a few left the potential's cell as it was.", "The states at the Fermi level are averaged over about 0.1 eV.", "A label such as Sn1 counts that element's sites, in the structure's order.", "The formation energy is relative to tetragonal In and grey Sn.", "r²SCAN puts grey tin, the reference for Sn, about 0.1 eV per atom too far below white tin, the metal (against the real difference in Mehl et al., arXiv:2010.07168). So a metal's formation energy can be about 0.1 eV too high for each Sn atom, as our fit to measured intermetallics also finds, with a wide scatter. That changes its energy above the hull only where elemental Sn is a competing phase."], "values": {"formation_energy_eV_per_atom": 0.193, "energy_above_hull_meV_per_atom": 193, "cohesive_energy_eV_per_atom": 2.9, "band_gap_eV": 0.0, "states_at_fermi_level_per_eV_per_atom": 0.44, "unenhanced_sommerfeld_coefficient_mJ_per_K2_per_mol_of_atoms": 1.03, "density_g_per_cm3": 7.18, "volume_Å3_per_atom": 27.27, "magnetic_order": "none", "formation_energy_with_spin_orbit_eV_per_atom": 0.198, "band_gap_with_spin_orbit_eV": 0.0, "states_at_fermi_level_with_spin_orbit_per_eV_per_atom": 0.44, "dimensions_of_bonding": 3, "is_polar": false, "nearest_neighbours_Å": {"In–Sn": 3.23, "Sn–Sn": 3.25}, "neighbours": {"In": "10 Sn (2 at 3.23 and 8 at 3.48 Å) and 2 In at 3.26 Å [cuboctahedron]", "Sn1": "1 In at 3.23 Å and 11 Sn at 3.25 to 3.49 Å [cuboctahedron]", "Sn2": "8 Sn at 3.25 to 3.44 Å and 4 In at 3.48 Å [cuboctahedron]"}, "lowest_mixture_of_other_formulas": [{"formula": "Sn", "share_of_atoms": 0.8}, {"formula": "In", "share_of_atoms": 0.2}], "energy_above_that_mixture_meV_per_atom": 193}, "structure": {"cell": {"a": 3.26, "b": 5.099, "c": 16.404}, "sites": [["In", "2a", 0, 0, 0], ["Sn", "4i", 0, 0, 0.1971], ["Sn", "4i", 0, 0, 0.3952]], "relaxed_in": "r²SCAN", "before_relaxation": {"source": "a calculated one from the Alexandria database", "space_group": "Immm", "cell": {"a": 3.243, "b": 5.303, "c": 16.162}, "sites": [["In", "2a", 0, 0, 0], ["Sn", "4i", 0, 0, 0.1959], ["Sn", "4i", 0, 0, 0.3936]]}}, "notes_on_the_results": {"notes": ["Another structure of this formula, one from the Materials Project in space group Cmmm, lies 87 meV per atom below the crystal. That structure has a formation energy of 0.106 eV per atom and 27.3 Å³ per atom, and is listed with 5 atoms in its primitive cell. On its own mesh of k-points, that structure's gap is zero in r²SCAN.", "No moments survive from a start with parallel spins."]}, "run_times": {"relaxation_and_ground_state": ["The learned potential PET-MAD, first guess at the structure, which DFT may not use (5 atoms): 13 s on 4 vCPUs (Intel Xeon).", "r²SCAN single point, 3 runs (5 atoms): from 8 s (288 k-points, light settings) to 11 s (288 k-points, spin-polarised, light settings) on 4 vCPUs (AMD EPYC), summing to 29 s.", "r²SCAN relaxation (5 atoms, 288 k-points, 8 steps): 27 s on 4 vCPUs (AMD EPYC).", "r²SCAN relaxation (5 atoms, 768 k-points, 12 steps): 29 s on 16 vCPUs (AMD EPYC).", "r²SCAN single point with band energies (5 atoms, 336 k-points, bands at 286 k-points): 21 s on 4 vCPUs (AMD EPYC).", "r²SCAN single point with density of states (5 atoms, 200 k-points, 1,600-point k-mesh for the density of states): 15 s on 4 vCPUs (AMD EPYC).", "r²SCAN+SOC single point with density of states (5 atoms, 200 k-points, 1,600-point k-mesh for the density of states): 33 s on 16 vCPUs (AMD EPYC).", "Together these used 24 vCPU-minutes."]}}